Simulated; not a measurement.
{"property": "XPS core-level shifts at a defect", "host": "bixbyite In₂O₃", "formula": "In2O3", "space_group": "Ia-3", "defect": "Au on a site of In", "symbol": "Au_In(+2)", "charge": 2, "series": ["Core-level shifts of Au in bixbyite In₂O₃", "Core-level shifts of the host's atoms around a guest on a site of In in bixbyite In₂O₃"], "method": "Every value is calculated by DFT, and not measured, in the plane-wave PAW program VASP 6.6.1. The cell has 160 sites, on a lattice from r²SCAN in our DFT code, with one mean-value k-point, a cutoff of 410 eV and the PAW files Au, In_d and O. The start is the lowest state of this charge in an earlier search of many sites, shapes and spins, in r²SCAN and HSE06. Its relaxation is in the meta-GGA r²SCAN, as a closed shell. That state's bonds, charges and core levels are used to choose at most three atoms, within 5.5 Å of the defect. On that structure, r²SCAN, the screened hybrid HSE06 and the GGA PBEsol give each one's binding energy as the difference of two total energies (ΔSCF), without and with a whole core hole. Its electron leaves the cell, the valence electrons relax, and the atoms and the other core electrons are held. The hole has no spin, and there is no spin–orbit coupling. Such an energy holds a constant of the PAW file, so only its shift is given, from a reference in the same supercell. Our own code aligns each cell with the perfect one by its far atoms' core levels, and takes out the potential of a charged defect's images, as Kumagai and Oba's point charges (Phys. Rev. B 89, 195205) in the crystal's calculated static permittivity. Bader charges are from critic2, with the smooth valence density summed in the whole density's basins, so they can differ from all-electron ones. The warm-ups start from neutral atoms' density, which in a charged cell draws a harmless warning from VASP's mixer (BRMIX).", "definitions": "A positive shift is to a higher binding energy. It's that between two peaks of one sample, with one Fermi level, in the limit of few defects. A defect that moves the Fermi level also moves all the peaks together, which isn't counted. A charged defect's own potential is counted, with no screening by free carriers or by a nearby defect of the other sign. The initial-state part is from the Kohn–Sham core level in the ground state, and the screening part is the rest, which is negative where the electrons screen the hole better than at the reference. The final state is the one that an SCF with a closed shell reached, and there are no satellites, widths or intensities. Few atoms lie beside a dilute defect, so a shift doesn't show that its peak could be seen. A small v is a vacancy.", "lab_check": "This method missed its lab check, whose mark was a mean miss of 25%. On 36 shifts of a host's atom with one or two known bonds changed, r²SCAN's mean miss was 0.63 eV, or 56% of the measured shifts' mean size (59% in HSE06 and 52% in PBEsol). Of the 34 that were measured at 0.3 eV or more, it gave 33 the right sign and 1 almost no shift, but it gave the smaller shift of Si–H in silicon the wrong sign. All are lines of O, C, Si, Ge or As, so no metal's line was checked, and none was measured at a lone defect in a bulk crystal. They are of the same bond at a surface, at an interface or in a film, where its strain, screening and charge differ. Our shift was too large in 13 of the 14 where our defect was charged (mostly O–H), and too small in 15 of the 22 where it was neutral. On 6 shifts between two forms of a guest, mostly in heavily doped or implanted samples, r²SCAN's mean miss was 2.55 eV (89%), with every sign right. Most of that miss is from two shifts in SiO₂ between forms of opposite charge, which it made about 2.5 times too large.", "known_error": "In our tests in r²SCAN, a cell about twice as large moved 35 shifts at 16 charged defects by a mean 0.02 eV (1.5% of their mean size) and at most 0.08, and 12 shifts at 6 neutral ones by a mean 0.04 eV (6%) and at most 0.15, at a deep defect in silicon. A cutoff of 600 eV with harder PAW files for the light elements moved 20 shifts by a mean 0.01 eV (0.7%). Like atoms' core levels in the perfect cells differ by up to 0.04 eV, and mostly by under 0.01, so a shift of under 0.1 eV means little. Searching 47 defects again, with three times the random moves, found a state that was over 0.1 eV lower at 5 of their 154 stable charges (3%), all in oxides.", "notes": ["Au's PAW file holds its 5s and 5p shells frozen. It wasn't tested, but in our tests on gas molecules such files made W's and Pt's 4f shifts 31 and 4% larger than all-electron ΔSCF's in PySCF."], "lines": [{"line": "Au 4f", "atom": "Au1", "which": "the defect's own Au", "neighbours_in_r²SCAN": "6 O at 2.03 Å", "Bader_charge_in_r²SCAN_e": 1.59, "against": "the line of Au_In(0) in the same crystal", "note": "With the hole the lowest empty level lies only 0.17 eV in r²SCAN and 0.14 eV in PBEsol above the highest filled one, at this k-point, and the far atoms feel only part of the charge that they do of a hole in the perfect crystal (63% in r²SCAN and 59% in PBEsol). So some charge may have fallen towards that hole, or another final state may lie close by, and this shift is less sure.", "shift_eV": {"r²SCAN": 2.84, "HSE06": 3.13, "PBEsol": 2.7}, "agreement_between_methods": "The three methods agree on the sign. They span 0.43 eV, or 15% of their mean size.", "parts_in_r²SCAN_eV": {"initial_state": 3.68, "screening": -0.84}, "alignment_and_images_included_in_r²SCAN_eV": 0.58, "reference_sites_in_r²SCAN": [{"neighbours": "4 O at 1.99 to 2.10 Å", "Bader_charge_e": 1.14}]}, {"line": "O 1s", "atom": "O5", "which": "the O whose bonds the defect changes most, or one of several such, which is on or near a site of its own, 2.0 Å from the nearest part of the defect", "neighbours_in_r²SCAN": "1 Au at 2.03 Å and 3 In at 2.23 to 2.29 Å", "Bader_charge_in_r²SCAN_e": -1.06, "against": "the line of O in the perfect crystal", "shift_eV": {"r²SCAN": 1.33, "HSE06": 1.43, "PBEsol": 1.3}, "agreement_between_methods": "The three methods agree on the sign. They span 0.13 eV, or 10% of their mean size.", "parts_in_r²SCAN_eV": {"initial_state": 1.78, "screening": -0.45}, "alignment_and_images_included_in_r²SCAN_eV": 0.54, "reference_sites_in_r²SCAN": [{"neighbours": "4 In at 2.13 to 2.23 Å", "Bader_charge_e": -1.29}]}, {"line": "In 3d", "atom": "In10", "which": "of the In at and around the defect, the one with the largest initial-state shift, which is on or near a site of its own, 3.4 Å from the nearest part of the defect", "neighbours_in_r²SCAN": "6 O at 2.11 to 2.29 Å", "Bader_charge_in_r²SCAN_e": 1.93, "against": "the line of In on the same kind of site in the perfect crystal", "shift_eV": {"r²SCAN": 0.73, "HSE06": 0.77, "PBEsol": 0.69}, "shift_from_the_mean_line_of_all_its_sites_eV": {"r²SCAN": 0.75, "HSE06": 0.79, "PBEsol": 0.71}, "agreement_between_methods": "The three methods agree on the sign. They span 0.08 eV, or 11% of their mean size.", "parts_in_r²SCAN_eV": {"initial_state": 0.78, "screening": -0.05}, "alignment_and_images_included_in_r²SCAN_eV": 0.52, "reference_sites_in_r²SCAN": [{"share": 0.25, "neighbours": "6 O at 2.18 Å", "Bader_charge_e": 1.94, "shift_from_the_mean_eV": -0.04}, {"is_this_atom's": true, "share": 0.75, "neighbours": "6 O at 2.13 to 2.23 Å", "Bader_charge_e": 1.93, "shift_from_the_mean_eV": 0.01}]}], "structure_in_r²SCAN": {"shape": "One Au lies on a 6-fold site of In, with 6 O at 2.03 Å. The site of In that holds Au is of kind 1 of 2, which has 6 O at 2.18 Å in the perfect crystal.", "largest_force_eV_per_Å": 0.02, "nearest_and_most_shifted_atoms": {"columns": "atom, x, y and z (Å from the defect's middle), Bader charge (e), and initial-state shift (eV; Au 4f, In 3d and O 1s) from its own site in the perfect crystal, or for one of the defect's own atoms from its reference", "rows": ["Au1 0.000 0.000 0.000 +1.59 +3.68", "O2 1.282 0.871 -1.309 -1.06 +1.78", "O3 -1.282 -0.871 1.309 -1.06 +1.77", "O4 1.310 -1.281 0.872 -1.06 +1.78", "O5 -1.310 1.282 -0.871 -1.06 +1.78", "O6 -0.871 -1.310 -1.282 -1.06 +1.78", "O7 0.871 1.310 1.282 -1.06 +1.78", "In8 2.205 -0.013 2.560 +1.93 +0.77", "In9 -2.204 0.013 -2.560 +1.93 +0.77", "In10 -0.013 -2.560 2.205 +1.93 +0.78", "In11 0.013 2.560 -2.204 +1.93 +0.78", "In12 2.560 2.205 0.013 +1.93 +0.77", "In13 -2.560 -2.204 -0.013 +1.93 +0.78", "In14 -2.902 0.041 2.542 +1.93 +0.72", "In15 2.543 -2.902 -0.041 +1.93 +0.72", "In16 -0.040 2.543 2.903 +1.93 +0.72"]}, "references": {"Au_In(0)": "One Au lies on a 6-fold site of In, with 4 O at 1.99 to 2.10 Å. The site of In that holds Au is of kind 2 of 2, which has 6 O at 2.13 to 2.23 Å in the perfect crystal."}, "primitive_cell_Å": ["5.0785 5.0785 5.0785", "5.0785 -5.0785 -5.0785", "-5.0785 5.0785 -5.0785"], "supercell_matrix": [[-1, 1, 0], [-1, -1, -2], [-1, -2, -1]], "nearest_image_Å": 14.4}, "run_times": ["r²SCAN relaxation in VASP, with core levels and a triplet's single point, 2 runs (160 atoms): 1,738 to 2,378 s each on 16 vCPUs (AMD EPYC).", "r²SCAN relaxation of the perfect cell in VASP, with core levels and Bader charges (160 atoms): 545 s on 16 vCPUs (AMD EPYC).", "r²SCAN single point in VASP, and its Bader charges in critic2, 3 runs (160 atoms): 358 to 965 s each on 16 vCPUs (AMD EPYC).", "r²SCAN single points without a core hole and with each, in VASP, from a semilocal warm-up, 4 runs (160 atoms): 1,473 to 4,164 s each on 16 vCPUs (AMD EPYC, Intel Xeon).", "HSE06 single point without a core hole, in VASP, from a semilocal warm-up, 3 runs (160 atoms): 1,614 to 1,902 s each on 16 vCPUs (AMD EPYC, Intel Xeon).", "HSE06 single point with a core hole, in VASP, from a semilocal warm-up, 7 runs (160 atoms): 1,408 to 3,653 s each on 16 vCPUs (AMD EPYC, Intel Xeon).", "PBEsol single points without a core hole and with each, in VASP, from a semilocal warm-up, 4 runs (160 atoms): 446 to 2,121 s each on 16 vCPUs (AMD EPYC).", "PBEsol single point without a core hole, in VASP, from a semilocal warm-up (160 atoms): 215 s on 16 vCPUs (AMD EPYC)."]}